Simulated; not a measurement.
{"material": "amorphous SiO₂/largely crystalline HfO₂ with an oxide layer of 75% Ag and 25% Sr", "family": "dipole layers between amorphous silica and largely crystalline hafnia", "design": {"dopant": "Ag", "codopant": "Sr", "share": 25}, "added_cations_1e14_per_cm2": {"Ag": 5.44, "Sr": 1.81}, "method": "Learned potentials made this structure. NEP89 quenched the two films, and PET-MAD relaxed them, and then, with every mass set to 25 u, melted the middle of the stack at 5000 K, held it at 3200 K for 4.5 ps, cooled it to 1400 K in 9 ps and then to 100 K, and relaxed it. r²SCAN at 500 eV (PAW, Γ point, dipole correction) then relaxed it for up to 12 steps, towards 0.12 eV/Å. Atoms tagged 0 stayed where the potentials put them, and those tagged 2 moved as one body. The undoped stacks' and crystalline oxides' values were calculated beforehand in the DFT code, with the same PAW files. A threshold shift is the vacuum step of a blank, which is the same stack with a layer of HfO₂, less this stack's.", "check_against_measurements": "This method missed its check: for six elements, differences between mean shifts were 0.32 V off, where 0.25 was allowed and predicting no change gives 0.44. That supports a large change's direction, and not its size. The other quantities are unchecked. No measured shift was compared for Ag. Measured with Sr alone, in other stacks: the most negative of five caps of unknown dose (Kirsch et al., Applied Physics Letters, 2008), whose shifts were 0.25 to 0.6 V in size (Sivasubramani et al., VLSI Symposium 2007).", "limits": "There is no silicon channel, gate metal or fixed charge, and the layer was put at the interface by hand. The potentials have no explicit long-range electrostatics. PET-MAD's energies favour large dipoles more than r²SCAN's do, so it probably exaggerates differences between layers. The slab's free faces can set its gap. The melt's height is fixed by an assumed volume for each oxide, which the added thickness mostly repeats.", "note": "This is one small glass. Its step scatters from glass to glass by 0.6 to 1.2 V, depending on the layer, so only the mean of many is a prediction. A state's shares are as the DFT code divides it among the atoms, and another division would give other shares.", "zero_of_the_shifts": "The blank only adds HfO₂ to HfO₂, which should shift nothing, yet its vacuum step lies 0.26 ± 0.05 V from that of the stack with no layer, for an unknown cause. So the zero of these shifts is unsure by about that much, and those from the blank were mostly more negative than the measured ones.", "threshold_shift_of_all_cells_V": {"mean": -1.051, "standard_error": 0.075, "cells": 123, "mean_from_the_stack_with_no_layer": -0.787}, "r2SCAN": {"vacuum_step_hafnia_less_silica_eV": 1.207, "slab_gap_eV": 2.475, "highest_filled_state_shares": {"O": 0.45, "Si": 0.0, "Hf": 0.03, "Sr": 0.0, "Ag": 0.52}, "lowest_empty_state_shares": {"O": 0.63, "Si": 0.18, "Hf": 0.04, "Sr": 0.03, "Ag": 0.12}, "threshold_shift_V": -2.777, "largest_force_left_eV_per_angstrom": 0.106, "dopants": {"Ag": {"effective_coordination_number": 2.77, "oxygen_bond_angstrom": 2.262, "share_of_its_oxygens_on_Si": 0.12, "share_of_its_oxygens_on_Hf": 0.94}, "Sr": {"effective_coordination_number": 4.7, "oxygen_bond_angstrom": 2.485, "share_of_its_oxygens_on_Si": 0.7, "share_of_its_oxygens_on_Hf": 0.5}}, "Si_O_Si_bridges": 44, "oxygens_on_one_Si": 8, "O_O_bonds": 0}, "structure_from_the_learned_potentials": {"cell_angstrom": [10.5, 10.5, 29.0], "elements": "O Si Si O O Si Si O O Si O O O O O O Si Si O O O O O Si O O O O O Si O O Si Si Si O O O O O Si O Si O O Si O Si O O O O O O Si Si Si O Si O Si O O O O O Si Si Si O O O O O O O Hf O O Hf Hf O Hf O Hf O O Hf O O O Hf O O Hf O Hf O O Hf O O O O Hf O O O Hf Hf O O O Hf O Hf O Hf O O O Hf O Hf O Hf O O O Hf O O Hf O O Hf O Hf O O O Hf O O Sr O O Ag Ag Ag O O O Sr Ag Ag Ag", "tags": "0111011010010010000011001111000001011000110100110100011000110100110110001221211212112121121222211112112222122112222121112112211212111221221121221111111111111", "positions_angstrom": [[3.617, 1.126, 7.565], [1.571, 1.364, 11.02], [7.255, 1.983, 11.324], [8.079, 0.986, 10.342], [2.63, 7.328, 5.739], [9.068, 3.332, 13.614], [0.64, 4.295, 11.669], [6.095, 4.151, 5.976], [0.244, 1.104, 10.087], [1.507, 3.139, 6.362], [9.418, 0.23, 6.193], [1.859, 8.012, 10.199], [2.141, 4.634, 6.123], [0.182, 6.115, 6.185], [6.22, 2.779, 10.304], [10.441, 2.784, 6.029], [6.279, 2.517, 6.166], [1.749, 6.162, 6.515], [7.219, 9.412, 7.044], [8.988, 1.961, 8.116], [4.177, 0.626, 13.807], [6.125, 2.357, 14.289], [2.459, 2.173, 5.465], [8.832, 9.543, 7.145], [6.139, 4.594, 12.771], [4.41, 8.825, 11.066], [6.746, 7.06, 13.396], [6.645, 10.242, 14.448], [9.32, 8.074, 6.749], [2.61, 7.685, 8.834], [4.846, 8.746, 6.506], [6.202, 2.205, 7.765], [6.778, 5.261, 6.966], [6.325, 3.971, 14.262], [9.443, 6.507, 7.121], [9.521, 2.211, 14.671], [6.22, 0.993, 12.111], [1.699, 2.822, 7.956], [9.465, 6.393, 8.752], [7.808, 2.2, 5.714], [1.273, 7.146, 11.473], [5.535, 6.41, 11.068], [3.26, 8.761, 6.282], [10.167, 7.114, 11.191], [5.09, 1.649, 5.449], [9.194, 1.832, 6.491], [2.906, 1.486, 9.983], [5.748, 0.881, 13.735], [9.324, 9.931, 8.644], [7.946, 5.874, 11.158], [3.969, 6.852, 9.148], [2.619, 8.9, 7.76], [6.53, 4.688, 8.466], [1.958, 0.241, 12.032], [6.657, 6.047, 12.173], [3.077, 2.262, 8.592], [6.088, 8.315, 7.412], [6.265, 6.781, 6.921], [9.345, 5.998, 10.345], [1.41, 2.886, 11.556], [3.602, 1.123, 5.935], [1.679, 5.54, 11.586], [8.343, 5.433, 6.622], [1.749, 6.509, 8.122], [7.961, 4.166, 14.522], [10.066, 4.53, 10.461], [5.746, 3.326, 8.843], [9.353, 0.906, 9.319], [4.969, 7.604, 10.204], [5.972, 8.356, 9.044], [3.092, 10.142, 5.432], [4.138, 3.494, 8.693], [6.972, 9.582, 19.825], [0.314, 7.948, 21.545], [0.362, 9.7, 23.499], [8.022, 1.266, 17.074], [1.728, 9.698, 22.024], [9.347, 0.095, 19.284], [4.365, 8.38, 14.368], [6.977, 2.691, 22.043], [7.546, 0.907, 18.984], [5.566, 0.946, 21.554], [1.626, 8.414, 16.352], [7.666, 4.068, 17.59], [9.569, 4.442, 23.135], [8.283, 8.221, 15.317], [8.421, 9.696, 23.565], [0.891, 5.52, 17.664], [2.63, 4.539, 17.878], [8.088, 4.441, 21.756], [10.265, 4.254, 13.053], [6.977, 6.192, 22.042], [3.164, 9.696, 23.559], [8.423, 6.195, 23.565], [1.728, 2.697, 22.022], [4.322, 9.285, 19.599], [2.683, 7.984, 19.286], [3.199, 8.459, 17.428], [4.37, 6.563, 19.283], [6.98, 9.693, 22.038], [1.777, 9.79, 19.88], [0.897, 7.527, 18.182], [5.607, 2.691, 23.515], [5.561, 4.441, 21.556], [1.727, 6.198, 22.024], [2.843, 7.948, 21.74], [9.881, 5.223, 18.989], [8.091, 7.943, 21.751], [9.567, 7.944, 23.134], [8.15, 4.614, 19.448], [7.094, 6.287, 19.851], [5.563, 7.937, 21.556], [8.422, 2.691, 23.568], [9.569, 0.945, 23.133], [5.608, 6.19, 23.515], [2.978, 9.376, 13.304], [0.311, 4.447, 21.543], [3.834, 0.841, 19.513], [10.49, 2.329, 17.835], [1.774, 9.689, 14.792], [0.364, 2.697, 23.5], [9.123, 2.98, 16.628], [7.546, 2.706, 19.945], [4.31, 4.445, 23.137], [5.606, 9.694, 23.506], [3.456, 4.709, 19.621], [1.979, 6.042, 19.944], [2.845, 0.946, 21.738], [6.092, 8.025, 17.136], [4.31, 7.944, 23.137], [2.638, 0.92, 17.961], [5.49, 1.298, 18.559], [0.608, 0.533, 18.496], [2.841, 4.45, 21.741], [0.363, 6.195, 23.501], [5.859, 7.998, 19.168], [0.316, 0.951, 21.543], [4.311, 0.944, 23.135], [1.591, 6.488, 15.899], [0.295, 9.861, 16.995], [8.094, 0.944, 21.748], [6.307, 8.282, 15.008], [3.164, 2.697, 23.551], [3.164, 6.198, 23.556], [5.152, 0.176, 9.942], [5.424, 4.55, 15.449], [10.169, 4.679, 16.297], [3.382, 0.814, 15.957], [9.248, 6.468, 15.645], [6.707, 5.958, 16.909], [1.786, 7.862, 12.772], [8.266, 2.732, 12.296], [3.154, 2.731, 20.017], [9.225, 10.316, 15.23], [3.601, 5.768, 15.52], [5.336, 2.846, 17.036], [9.583, 8.29, 19.526]]}, "structure_after_r2SCAN": {"cell_angstrom": [10.5, 10.5, 29.0], "elements": "O Si Si O O Si Si O O Si O O O O O O Si Si O O O O O Si O O O O O Si O O Si Si Si O O O O O Si O Si O O Si O Si O O O O O O Si Si Si O Si O Si O O O O O Si Si Si O O O O O O O Hf O O Hf Hf O Hf O Hf O O Hf O O O Hf O O Hf O Hf O O Hf O O O O Hf O O O Hf Hf O O O Hf O Hf O Hf O O O Hf O Hf O Hf O O O Hf O O Hf O O Hf O Hf O O O Hf O O Sr O O Ag Ag Ag O O O Sr Ag Ag Ag", "tags": "0111011010010010000011001111000001011000110100110100011000110100110110001221211212112121121222211112112222122112222121112112211212111221221121221111111111111", "positions_angstrom": [[3.617, 1.126, 7.565], [1.613, 1.345, 10.997], [7.353, 2.048, 11.297], [8.122, 1.003, 10.321], [2.63, 7.328, 5.739], [9.214, 3.42, 13.513], [0.766, 4.305, 11.582], [6.095, 4.151, 5.976], [0.289, 1.116, 10.046], [1.507, 3.139, 6.362], [9.418, 0.23, 6.193], [1.85, 8.041, 10.175], [2.141, 4.634, 6.123], [0.182, 6.115, 6.185], [6.255, 2.788, 10.289], [10.441, 2.784, 6.029], [6.279, 2.517, 6.166], [1.749, 6.162, 6.515], [7.219, 9.412, 7.044], [8.988, 1.961, 8.116], [4.312, 0.654, 13.628], [6.207, 2.426, 14.273], [2.459, 2.173, 5.465], [8.832, 9.543, 7.145], [6.212, 4.573, 12.704], [4.425, 8.797, 11.072], [6.899, 7.045, 13.286], [6.782, 10.333, 14.434], [9.32, 8.074, 6.749], [2.61, 7.685, 8.834], [4.846, 8.746, 6.506], [6.202, 2.205, 7.765], [6.778, 5.261, 6.966], [6.451, 4.036, 14.229], [9.443, 6.507, 7.121], [9.751, 2.312, 14.528], [6.373, 1.042, 12.107], [1.699, 2.822, 7.956], [9.465, 6.393, 8.752], [7.808, 2.2, 5.714], [1.356, 7.123, 11.458], [5.626, 6.398, 11.002], [3.26, 8.761, 6.282], [10.243, 7.041, 11.212], [5.09, 1.649, 5.449], [9.194, 1.832, 6.491], [2.944, 1.475, 9.968], [5.877, 0.947, 13.715], [9.324, 9.931, 8.644], [8.019, 5.772, 11.083], [3.969, 6.852, 9.148], [2.619, 8.9, 7.76], [6.53, 4.688, 8.466], [2.016, 0.185, 11.947], [6.748, 6.008, 12.107], [3.077, 2.262, 8.592], [6.088, 8.315, 7.412], [6.265, 6.781, 6.921], [9.428, 5.949, 10.328], [1.479, 2.864, 11.542], [3.602, 1.123, 5.935], [1.823, 5.531, 11.454], [8.343, 5.433, 6.622], [1.749, 6.509, 8.122], [8.095, 4.226, 14.401], [10.209, 4.509, 10.35], [5.746, 3.326, 8.843], [9.384, 0.908, 9.313], [4.992, 7.584, 10.196], [5.972, 8.356, 9.044], [3.092, 10.142, 5.432], [4.138, 3.494, 8.693], [7.312, 9.734, 19.625], [0.699, 8.12, 21.336], [0.747, 9.871, 23.29], [8.351, 1.408, 16.917], [2.113, 9.87, 21.815], [9.663, 0.244, 19.144], [4.599, 8.408, 14.195], [7.362, 2.863, 21.834], [7.871, 1.069, 18.825], [5.951, 1.118, 21.345], [1.854, 8.578, 16.256], [8.007, 4.21, 17.424], [9.954, 4.614, 22.926], [8.535, 8.323, 15.005], [8.806, 9.867, 23.356], [1.226, 5.653, 17.42], [2.985, 4.718, 17.641], [8.473, 4.613, 21.547], [10.374, 4.384, 12.94], [7.362, 6.364, 21.834], [3.549, 9.868, 23.35], [8.808, 6.367, 23.356], [2.113, 2.869, 21.813], [4.665, 9.431, 19.387], [3.029, 8.133, 19.096], [3.501, 8.599, 17.218], [4.729, 6.712, 19.09], [7.365, 9.865, 21.829], [2.143, 9.948, 19.679], [1.204, 7.667, 18.032], [5.992, 2.863, 23.306], [5.946, 4.613, 21.347], [2.112, 6.37, 21.815], [3.228, 8.12, 21.531], [10.234, 5.357, 18.749], [8.477, 8.115, 21.542], [9.952, 8.116, 22.925], [8.516, 4.784, 19.277], [7.472, 6.465, 19.653], [5.948, 8.109, 21.347], [8.807, 2.863, 23.359], [9.954, 1.116, 22.924], [5.993, 6.362, 23.306], [3.157, 9.359, 13.185], [0.697, 4.618, 21.334], [4.162, 0.99, 19.339], [10.805, 2.53, 17.766], [1.967, 9.768, 14.628], [0.749, 2.869, 23.291], [9.462, 3.118, 16.511], [7.898, 2.876, 19.743], [4.695, 4.617, 22.928], [5.992, 9.866, 23.297], [3.798, 4.874, 19.4], [2.335, 6.199, 19.733], [3.23, 1.117, 21.529], [6.416, 8.117, 16.951], [4.695, 8.116, 22.928], [2.949, 1.09, 17.8], [5.82, 1.438, 18.391], [0.917, 0.716, 18.411], [3.226, 4.622, 21.532], [0.748, 6.367, 23.292], [6.202, 8.144, 19.018], [0.701, 1.123, 21.334], [4.697, 1.116, 22.926], [1.782, 6.687, 15.687], [0.582, 10.077, 16.88], [8.479, 1.116, 21.539], [6.557, 8.342, 14.894], [3.55, 2.868, 23.342], [3.55, 6.37, 23.347], [5.197, 0.201, 10.067], [5.621, 4.707, 15.406], [10.49, 4.79, 16.054], [3.548, 0.977, 15.776], [9.602, 6.6, 15.329], [7.197, 6.099, 16.755], [1.941, 7.811, 12.734], [8.424, 2.809, 12.186], [3.488, 2.898, 19.807], [9.434, 10.444, 15.177], [3.937, 6.221, 15.242], [5.497, 3.073, 17.004], [9.846, 8.407, 19.329]]}, "run_times": ["melt and quench of 2 cells with the learned potential PET-MAD, 64 runs (157 atoms): 2,708 to 5,599 s each on 4 vCPUs (AMD EPYC, Intel Xeon).", "r²SCAN relaxation, 125 runs (157 atoms): 108 to 845 s each on 16 vCPUs (AMD EPYC, Intel Xeon).", "HSE06 single point, 4 runs (157 atoms): 424 to 968 s each on 16 vCPUs (AMD EPYC, Intel Xeon)."]}